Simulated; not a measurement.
{"formula": "PdRuO4", "space_group": "P2_1/c", "property": "band gap", "method": {"name": "HSE06, without phonons or spin–orbit coupling", "program": "dft", "known_error": "In our one test on a magnet of a 4d or 5d metal HSE06's gap was about 2 eV wider than the measured one, and in 44 magnetic insulators of 3d metals it missed by 0.7 eV on average."}, "notes": ["Whether the gap is direct is judged in the zone of the magnetic cell, which is twice as large as the crystal's primitive cell and folds its bands.", "The remaining notes are on the crystal's structure and ground state.", "r²SCAN can choose the wrong magnetic order, or give one to a crystal that really has none."], "caution": "Some of these results are doubtful; see the notes after them.", "structure": {"cell": {"a": 5.431, "b": 4.595, "c": 5.448, "beta": 110.72}, "sites": [["Pd", "2a", 0, 0, 0], ["Ru", "2d", 0.5, 0, 0.5], ["O", "4e", 0.1487, 0.1684, 0.3598], ["O", "4e", 0.3589, 0.6865, 0.652]], "relaxed_in": "r²SCAN", "starting_structure": "a calculated one from the Alexandria database"}, "values": {"band_gap_eV": 0.73, "gap_type": "direct", "least_direct_gap_eV": 0.73}, "ground_state": {"method": "r²SCAN", "program": "dft", "energy_above_hull_meV_per_atom": 0, "band_gap_eV": 0.13, "magnetic_order": "antiferromagnetic"}, "notes_on_the_results": {"notes": ["HSE06 can hold up moments and open a false gap in a compound of a 4d or 5d metal that is really a metal, as many ruthenates and molybdates are.", "The remaining notes are on the crystal's structure and ground state.", "The ground state leaves out spin–orbit coupling, which is strong on Ru, and can change or remove the moments, and with them the order and any gap."]}, "run_times": {"this_property": ["HSE06 single point with band energies, 3 runs (24 atoms, 32 k-points, spin-polarised): from 83 s (bands at 6 k-points) to 1.7 min (bands at 5 k-points) on 16 vCPUs (AMD EPYC), summing to 4.6 min.", "PBEsol+U single point, 6 runs (24 atoms, 12 k-points, spin-polarised): 10 to 12 s each on 4 vCPUs (AMD EPYC), summing to 67 s.", "PBEsol+U search for the lowest filling of the orbitals (24 atoms, 12 k-points, spin-polarised, light settings): 24 s on 4 vCPUs (AMD EPYC).", "Together these used 79 vCPU-minutes."]}}